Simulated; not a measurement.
{"formula": "Cu3Al", "space_group": "I4/mmm", "property": "optical response and colour of a metal", "method": {"name": "r²SCAN", "program": "dft", "known_error": "In our tests on 21 metals, its reflectance near 633 nm missed the measured one by 4 percentage points in the median, but by 19 to 28 in copper, TiN and AuAl₂, and in an earlier test by 38 in VN."}, "notes": ["The spectrum is that of independent particles, without local fields or spin–orbit coupling. The free electrons' damping isn't calculated, but taken as 0.1 eV. The transitions between bands are smeared by 0.1 eV, and their lifetimes, which would smooth peaks and dips, are left out.", "A reflectance is a flat surface's at normal incidence, and the colour is that of its mirror reflection in daylight. They and ε are means over polarisations. The film is free-standing and has that mean ε, and the sunlight is AM1.5G. The sphere is far smaller than the wavelength, and a value for a range is a mean over photon energy. The dip is the lowest clear local minimum from 390 to 750 nm, and its place is only rough.", "r²SCAN puts the filled d bands of Cu too high, so any transitions from them begin too low, in a true metal by some tenths of an eV.", "The lowest plasmon is taken as the first energy at which ε₁ rises through zero with an ε₂ under 2, or under 5 if that zero is sharp. The strongest peak of energy loss can lie far higher. Over 8 eV ε₁ often grazes zero, so the plasmon can be many eV wide, and another zero could have counted. Its energy hasn't been tested against measurement."], "structure": {"cell": {"a": 3.622, "c": 7.348}, "sites": [["Cu", "2a", 0, 0, 0], ["Cu", "4d", 0, 0.5, 0.25], ["Al", "2b", 0, 0, 0.5]], "relaxed_in": "r²SCAN", "starting_structure": "a calculated one from the Alexandria database"}, "values": {"unscreened_plasma_energy_of_free_electrons_eV": 8.73, "least_unscreened_plasma_energy_over_polarisations_eV": 8.45, "polarisation_of_plasmon_and_onset": "none, as they are those of the mean ε", "lowest_plasmon_eV": 17.93, "interband_onset_eV": null, "reflectance_percent": {"450 nm": 50, "550 nm": 36, "633 nm": 87, "650 nm": 89}, "permittivity_at_633_nm": {"ε1": -11, "ε2": 2.9}, "dip_in_reflectance": {"wavelength_nm": 550, "reflectance_percent": 35}, "interband_ε2": {"0.5 eV": 29, "0.75 eV": 9.6, "1 eV": 13, "1.25 eV": 7.3, "1.5 eV": 4.3, "2 eV": 1.8, "3 eV": 13, "5 eV": 7.0}, "plasmonic_quality_−ε1/ε2_at_633_nm": 3.8, "colour_CIELAB": {"L*": 78, "a*": 30, "b*": 3, "C*": 30}, "sunlight_absorbed_by_an_opaque_piece_percent": 22, "daylight_through_a_10_nm_film_percent": 54, "width_of_hyperbolic_range_eV": 0.0, "absorption_of_a_small_sphere_in_water_um2_per_um3": {"400 to 700 nm": 24, "700 to 1350 nm": 1.2}, "mean_interband_ε2_from_800_to_2500_nm": 11}, "ground_state": {"method": "r²SCAN", "program": "dft", "energy_above_hull_meV_per_atom": 2, "magnetic_order": "none"}, "notes_on_the_results": {"notes": ["The free electrons' plasma energy is 8.73 eV (8.9 across c and 8.4 along c). The mean ε₁ first rises through zero at 2.28 eV, but with an ε₂ of 6.6 that is too damped to count as a plasmon. The lowest zero that is sharp, or has little loss, is the plasmon at 17.93 eV.", "Up to 8 eV, the mean ε₂ of the transitions between bands has local peaks of 13 at 2.9 eV and 7.2 at 5.1 eV. It is already over 1 at 0.3 eV, the lowest energy that is looked at, so no onset is given. A clear window, in which it stays under 1 just above the plasmon, is looked for only where the plasmon lies under 5 eV.", "At 633 nm, depending on the polarisation, it reflects 88% across c and 85% along c, a contrast of 3 points.", "Between 0.5 and 5 eV, a small sphere of it in water absorbs with its most prominent peak at 2.14 eV, where its cross-section for each volume is 66 μm² per μm³ and ε is −3.9 + 3.1i for the polarisation that absorbs most. The sphere's plasmon needs ε₁ near −3.5 and a small ε₂.", "From 4.76 eV to 5.04 eV, ε₁ is negative for one polarisation and positive for another, and that is the widest of several such stretches. But to count as hyperbolic it has to be larger in size than ε₂ in both, and no such range is 0.05 eV wide. Within that stretch it comes nearest at 4.94 eV, where ε is −0.70 + 6.6i across c and 0.69 + 6.8i along c."]}, "run_times": {"this_property": ["r²SCAN single point with independent-particle optics (4 atoms, 1,152 k-points, 17 empty bands): 5.9 min on 4 vCPUs (AMD EPYC)."]}}